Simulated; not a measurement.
{"formula": "Li4CuNBr2", "space_group": "Immm", "property": "band gap", "method": {"name": "HSE06, without phonons or spin–orbit coupling, but for the values that name the coupling", "program": "dft", "known_error": "In our tests on 80 compounds of Cu or Ag, HSE06 missed the measured gap by 0.35 eV on average, and was usually too narrow."}, "notes": ["Coordinates of k are in the reciprocal axes of the conventional cell."], "values": {"band_gap_eV": 2.43, "gap_type": "direct", "valence_top_at": "zone-boundary point k = (0.5, 0, 0.5)", "conduction_bottom_at": "zone-boundary point k = (0.5, 0, 0.5)", "least_direct_gap_eV": 2.43, "band_gap_with_spin_orbit_eV": 2.4}, "structure": {"cell": {"a": 3.676, "b": 6.277, "c": 11.928}, "sites": [["Li", "8l", 0, 0.2855, 0.3782], ["Cu", "2a", 0, 0, 0], ["N", "2b", 0, 0.5, 0.5], ["Br", "4j", 0.5, 0, 0.3204]], "relaxed_in": "r²SCAN", "starting_structure": "a calculated one, made by putting other elements into a structure from the Materials Project or the Crystallography Open Database and relaxing it with the learned potential PET-OMat"}, "ground_state": {"method": "r²SCAN", "program": "dft", "energy_above_hull_meV_per_atom": 20, "band_gap_eV": 1.45, "magnetic_order": "none"}, "notes_on_the_results": {"notes": ["The gap with spin–orbit coupling is HSE06's, less the 0.03 eV that the coupling takes from the gap in r²SCAN on this structure."]}, "run_times": {"this_property": ["HSE06 single point with band energies (8 atoms, 135 k-points, bands at 3 k-points): 13 s on 16 vCPUs (AMD EPYC).", "r²SCAN+SOC single point with band energies (8 atoms, 64 k-points, with a search for the band edges over many further k-points): 7 s on 16 vCPUs (Intel Xeon).", "Together these used 5.3 vCPU-minutes.", "Of these, the runs added for a study of the band edges with spin–orbit coupling (methods run: r²SCAN+SOC) used 1.9 vCPU-minutes.", "A calculation may also rest on runs that weren't added for it."]}}